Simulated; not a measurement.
{"formula": "CaYAsS", "space_group": "R3m", "property": "relaxed structure and formation energy", "method": {"name": "r²SCAN", "program": "dft", "known_error": "On compounds other than oxides and halides in our tests, it missed measured formation enthalpies by 0.06 eV per atom and volumes by 1.6% on average. Its competing phases and elements may have used any of our builds. Put on one zero, their energies agreed within 0.13 meV per atom in nine of ten, but about one magnetic run in fifty ended in another state."}, "notes": ["A learned potential took the relaxation's first steps, and DFT finished it. No distortion of lower symmetry was looked for, except any that an order of spins or orbitals brings, so the crystal may be unstable against one.", "The hull is built from a list of measured and predicted phases of these elements, in the same method. Most of those were relaxed by a learned potential and then loosely by DFT, which in a few left the potential's cell as it was.", "In our tests the cohesive energies of 22 transition metals missed by 0.4 eV per atom on average, and a compound carries its elements' errors in proportion.", "Our list of phases has no other structure of this formula, so none was compared."], "structure": {"cell": {"a": 4.091, "c": 20.085}, "sites": [["Ca", "3a", 0, 0, 0], ["Y", "3a", 0, 0, 0.4978], ["As", "3a", 0, 0, 0.7533], ["S", "3a", 0, 0, 0.2468]], "relaxed_in": "r²SCAN", "before_relaxation": {"source": "a calculated one from the Alexandria database", "space_group": "R3m", "cell": {"a": 4.101, "c": 20.162}, "sites": [["Ca", "3a", 0, 0, 0], ["Y", "3a", 0, 0, 0.4984], ["As", "3a", 0, 0, 0.7535], ["S", "3a", 0, 0, 0.247]]}}, "values": {"formation_energy_eV_per_atom": -2.052, "energy_above_hull_meV_per_atom": 86, "cohesive_energy_eV_per_atom": 5.06, "band_gap_eV": 0.7, "gap_is_direct": false, "least_direct_gap_eV": 1.43, "density_g_per_cm3": 4.04, "volume_Å3_per_atom": 24.26, "magnetic_order": "none", "dimensions_of_bonding": 3, "is_polar": true, "nearest_neighbours_Å": {"Y–As": 2.83, "Y–S": 2.88, "Ca–S": 2.93}, "neighbours": {"Ca": "3 S at 2.93 Å and 3 As at 2.93 Å [CaS₃As₃ octahedron]", "Y": "3 As at 2.83 Å and 3 S at 2.88 Å [YAs₃S₃ octahedron]", "As": "3 Y at 2.83 Å and 3 Ca at 2.93 Å", "S": "3 Y at 2.88 Å and 3 Ca at 2.93 Å"}, "lowest_mixture_of_other_formulas": [{"formula": "YAs", "space_group": "Fm-3m", "share_of_atoms": 0.5, "formation_energy_eV_per_atom": -1.816, "structure_is_from": "the Materials Project"}, {"formula": "CaS", "space_group": "Fm-3m", "share_of_atoms": 0.5, "formation_energy_eV_per_atom": -2.461, "structure_is_from": "the Materials Project"}], "energy_above_that_mixture_meV_per_atom": 86}, "notes_on_the_results": {"notes": ["Through its 3 As and 3 S, Ca shares edges with 6 Ca and 6 Y, and corners with 6 Y. Through its 3 As and 3 S, Y shares edges with 6 Ca and 6 Y, and corners with 6 Ca.", "The formation energy is relative to fcc Ca, hcp Y (ferromagnetic in r²SCAN, unlike the real metal; the moments lower that metal by about 40 meV per Y atom), black As (not its usual form) and orthorhombic S₈.", "No moments survive from a start with parallel spins.", "The band gap is indirect, from Γ to the zone-boundary point k = (0, 0.5, 1). The least direct gap lies at the zone-boundary point k = (0, 0.5, 1). Here k is in the reciprocal axes of the conventional cell.", "At its size, the gap in r²SCAN is typically 20 to 40% too narrow, by our tests, and can be under half the real one."]}, "run_times": {"relaxation_and_ground_state": ["The learned potential PET-MAD, first guess at the structure, which DFT may not use (4 atoms): 12 s on 4 vCPUs (AMD EPYC).", "r²SCAN single point, 3 runs (4 atoms): from 7 s (108 k-points, spin-polarised) to 9 s (512 k-points) on 4 vCPUs (AMD EPYC), summing to 23 s.", "r²SCAN relaxation (4 atoms, 196 k-points, 5 steps): 12 s on 4 vCPUs (AMD EPYC).", "r²SCAN single point with band energies, 3 runs (4 atoms, 256 k-points): from 7 s (bands at 19 k-points) to 11 s (bands at 150 k-points) on 4 vCPUs (AMD EPYC), summing to 27 s.", "Together these used 4.9 vCPU-minutes."]}}